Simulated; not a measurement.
{"formula": "La4NbN5", "space_group": "I4", "property": "Bader charges", "method": {"name": "r²SCAN, with Bader's analysis of the density", "program": "our DFT code", "known_error": "In our tests on over 100 crystals, our DFT code's and VASP's mean charges of an element differed by 0.01 e in the median, and by about 0.3 e at most, in perchlorates, where our DFT code's match a calculation with all the electrons."}, "notes": ["Sites are numbered by element in the order of the structure's list, and are given only where an element's atoms differ by 0.05 e or more.", "A Bader charge is not an oxidation state: in a salt it's usually smaller, and in an alloy it also counts how the atoms share the space.", "Our own script averages the atoms' charges, and gives any maximum of the density on a bond between two like atoms of a non-metal or metalloid to those atoms.", "Electrons between the atoms, as in an electride, count as an atom's unless the density has a maximum there."], "structure": {"cell": {"a": 7.963, "c": 5.322}, "sites": [["La", "8c", 0.1089, 0.3046, 0], ["Nb", "2a", 0, 0, 0.4411], ["N", "2a", 0, 0, 0.0857], ["N", "8c", 0.0879, 0.258, 0.4948]], "relaxed_in": "r²SCAN", "starting_structure": "a calculated one from the Alexandria database"}, "values": {"mean_charges_e": {"La": 1.63, "Nb": 2.19, "N": -1.74}, "charges_of_unlike_sites_e": {"N1": -1.62, "N2": -1.77}, "mean_basin_volumes_Å3": {"La": 20.3, "Nb": 12.0, "N": 15.1}}, "ground_state": {"method": "r²SCAN", "program": "our DFT code", "energy_above_hull_meV_per_atom": 38, "magnetic_order": "none"}, "run_times": {"this_property": ["Our DFT code, r²SCAN single point with Bader charges (10 atoms, 640 k-points): 41 s on 4 vCPUs (AMD EPYC)."]}}